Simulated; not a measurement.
{"formula": "Y4SnSbTe2", "space_group": "P2/m", "property": "electric field gradients and quadrupole couplings", "method": {"name": "r²SCAN+rVV10", "program": "dft", "known_error": "In our tests on 74 crystals, 83 quadrupole couplings of various elements lay typically 10% from the measured ones, and within 25% four times in five, though small ones can be far off."}, "notes": ["The gradients are for atoms at rest. Vzz is the tensor's principal value of largest size. A coupling is the size of eQVzz/h, for the isotope's tabulated quadrupole moment Q (Stone, IAEA, INDC(NDS)-0833, 2021). A site's number counts its element's sites in the structure's order.", "Spin–orbit coupling is left out, which can move the gradients at and beside Sn, Sb and Te. In our tests it moved some heavy elements' by next to nothing, and Bi's in Bi₂Se₃ by over half."], "caution": "Some of these results are doubtful; see the notes after them.", "values": {"sites": {"Y1": {"Vzz_1e21_V_per_m2": -1.28, "asymmetry": 0.28}, "Y2": {"Vzz_1e21_V_per_m2": 1.34, "asymmetry": 0.44}, "Sn": {"Vzz_1e21_V_per_m2": 1.13, "asymmetry": 0.22}, "Sb": {"Vzz_1e21_V_per_m2": 1.92, "asymmetry": 0.51, "Vzz_axis": "at 55° to its shortest bond (to Y)", "isotope": "121Sb", "quadrupole_coupling_size_MHz": 25.2, "highest_NQR_line_MHz": 7.24}, "Te1": {"Vzz_1e21_V_per_m2": -2.64, "asymmetry": 0.02}, "Te2": {"Vzz_1e21_V_per_m2": -2.62, "asymmetry": 0.37}}}, "structure": {"cell": {"a": 7.575, "b": 4.37, "c": 7.579, "beta": 109.48}, "sites": [["Y", "2m", 0.2509, 0, 0.7633], ["Y", "2n", 0.2426, 0.5, 0.2363], ["Sn", "1a", 0, 0, 0], ["Sb", "1e", 0.5, 0.5, 0], ["Te", "1f", 0, 0.5, 0.5], ["Te", "1g", 0.5, 0, 0.5]], "relaxed_in": "r²SCAN+rVV10", "starting_structure": "a guess, made by putting other elements into a known structure and scaling its cell"}, "ground_state": {"method": "r²SCAN+rVV10", "program": "dft", "energy_above_hull_meV_per_atom": 1, "magnetic_order": "none"}, "notes_on_the_results": {"notes": ["By Löwdin's projections, Sb's p orbital along the axis of Vzz holds 1.35 electrons, and the two across it 1.33 each on average. These counts move charge from anions to cations, so they compare only between sites with like neighbours, and to about 0.03 electron. In our tests an imbalance of under 0.2 electron followed the gradient poorly.", "At Y1, Y2, Sn, Te1 and Te2, a coarser mesh of k-points may change the gradient by up to a quarter, or by 0.04 × 10²¹ V/m² where it is small."]}, "run_times": {"this_property": ["r²SCAN+rVV10 single point with electric field gradients, 2 runs (8 atoms): 20 s (864 k-points) and 34 s (1,760 k-points) on 16 vCPUs (AMD EPYC).", "r²SCAN+rVV10 single point (8 atoms, 384 k-points): 16 s on 16 vCPUs (AMD EPYC).", "Together these used 19 vCPU-minutes."]}}